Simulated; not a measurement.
{"material": "amorphous SiO₂/largely crystalline HfO₂ with an oxide layer of 75% In and 25% La", "family": "dipole layers between amorphous silica and largely crystalline hafnia", "design": {"dopant": "La", "codopant": "In", "share": 75}, "added_cations_1e14_per_cm2": {"In": 5.44, "La": 1.81}, "method": "Learned potentials made this structure. NEP89 quenched the two films, and PET-MAD relaxed them, and then, with every mass set to 25 u, melted the middle of the stack at 5000 K, held it at 3200 K for 4.5 ps, cooled it to 1400 K in 9 ps and then to 100 K, and relaxed it. r²SCAN at 500 eV (PAW, Γ point, dipole correction) then relaxed it for up to 12 steps, towards 0.12 eV/Å. Atoms tagged 0 stayed where the potentials put them, and those tagged 2 moved as one body. The undoped stacks' and crystalline oxides' values were calculated beforehand in the DFT code, with the same PAW files. A threshold shift is the vacuum step of a blank, which is the same stack with a layer of HfO₂, less this stack's.", "check_against_measurements": "This method missed its check: for six elements, differences between mean shifts were 0.32 V off, where 0.25 was allowed and predicting no change gives 0.44. That supports a large change's direction, and not its size. The other quantities are unchecked. No measured shift was compared for In.", "limits": "There is no silicon channel, gate metal or fixed charge, and the layer was put at the interface by hand. The potentials have no explicit long-range electrostatics. PET-MAD's energies favour large dipoles more than r²SCAN's do, so it probably exaggerates differences between layers. The slab's free faces can set its gap. The melt's height is fixed by an assumed volume for each oxide, which the added thickness mostly repeats.", "note": "This is one small glass. Its step scatters from glass to glass by 0.6 to 1.2 V, depending on the layer, so only the mean of many is a prediction. A state's shares are as the DFT code divides it among the atoms, and another division would give other shares.", "zero_of_the_shifts": "The blank only adds HfO₂ to HfO₂, which should shift nothing, yet its vacuum step lies 0.26 ± 0.05 V from that of the stack with no layer, for an unknown cause. So the zero of these shifts is unsure by about that much, and those from the blank were mostly more negative than the measured ones. This layer's mean shift is negative from the blank and positive from the stack with no layer, so the calculation doesn't show which way it moves a threshold.", "threshold_shift_of_all_cells_V": {"mean": -0.252, "standard_error": 0.069, "cells": 127, "mean_from_the_stack_with_no_layer": 0.016}, "r2SCAN": {"vacuum_step_hafnia_less_silica_eV": -1.341, "slab_gap_eV": 3.429, "highest_filled_state_shares": {"O": 0.95, "Si": 0.0, "Hf": 0.04, "In": 0.0, "La": 0.0}, "lowest_empty_state_shares": {"O": 0.56, "Si": 0.04, "Hf": 0.03, "In": 0.34, "La": 0.03}, "threshold_shift_V": -0.159, "largest_force_left_eV_per_angstrom": 0.048, "dopants": {"In": {"effective_coordination_number": 4.93, "oxygen_bond_angstrom": 2.137, "share_of_its_oxygens_on_Si": 0.41, "share_of_its_oxygens_on_Hf": 0.5}, "La": {"effective_coordination_number": 4.97, "oxygen_bond_angstrom": 2.382, "share_of_its_oxygens_on_Si": 0.44, "share_of_its_oxygens_on_Hf": 0.44}}, "Si_O_Si_bridges": 41, "oxygens_on_one_Si": 14, "O_O_bonds": 0}, "structure_from_the_learned_potentials": {"cell_angstrom": [10.5, 10.5, 29.0], "elements": "O Si O O O O Si O O O Si O O O Si O O Si O Si O Si O O O Si O Si Si O Si Si O O O O Si O O O O O Si O O O O O Si Si Si Si O O O O O O O O Si O O Si Si Si O O Si O Si O O Hf O Hf Hf Hf Hf O Hf O Hf Hf O O Hf O Hf O Hf O Hf O O Hf O O O Hf O Hf O O O O O O O O O O Hf O O O O O O O O O O O Hf Hf Hf O Hf O O Hf O O O O Hf O Hf O Hf O O O O O O O O In O La In In In O O O In O O O La In", "tags": "01010000100110100100010101110100001000111101111011010101101111101001001111221122122112121211222211111221222112212122211112221221111212111222212111111111111111111111", "positions_angstrom": [[2.121, 7.28, 5.146], [6.376, 8.66, 9.91], [10.264, 1.556, 7.881], [5.767, 3.023, 13.244], [2.691, 8.242, 7.635], [8.355, 8.876, 6.7], [4.831, 10.38, 6.03], [0.05, 10.174, 5.92], [6.244, 8.405, 15.015], [6.27, 8.581, 8.268], [0.687, 0.964, 6.657], [2.386, 9.275, 11.022], [1.275, 2.682, 9.938], [10.127, 7.461, 5.517], [1.326, 8.068, 11.214], [0.096, 8.623, 7.933], [5.405, 4.219, 6.296], [6.107, 5.583, 10.002], [1.073, 3.748, 7.486], [0.381, 2.865, 8.64], [3.674, 9.359, 5.451], [2.242, 5.546, 12.797], [3.021, 3.514, 5.623], [8.678, 9.526, 15.279], [0.8, 4.905, 5.162], [6.172, 3.118, 16.873], [7.94, 8.549, 13.0], [2.336, 1.169, 13.145], [0.868, 6.426, 5.73], [6.205, 1.789, 17.864], [1.425, 3.586, 5.91], [3.498, 0.993, 8.252], [4.831, 1.484, 5.555], [4.603, 10.494, 7.622], [5.126, 9.505, 10.598], [6.742, 6.724, 6.538], [9.913, 8.779, 6.47], [4.023, 2.496, 7.854], [3.398, 0.821, 9.823], [6.176, 5.585, 13.812], [9.145, 0.252, 12.459], [7.64, 5.018, 10.028], [6.857, 8.356, 6.782], [5.344, 4.842, 11.25], [2.014, 7.085, 12.31], [9.475, 3.574, 9.065], [7.819, 9.238, 10.49], [1.055, 6.288, 7.348], [5.312, 4.575, 12.871], [8.814, 9.292, 11.811], [1.317, 7.613, 8.238], [7.359, 9.359, 14.336], [0.813, 2.128, 5.507], [10.285, 8.529, 11.587], [2.126, 0.716, 7.4], [3.001, 2.101, 14.279], [9.897, 3.904, 11.525], [6.137, 9.443, 5.786], [7.731, 2.607, 11.071], [1.318, 7.272, 9.803], [3.705, 10.206, 10.942], [1.928, 4.56, 11.562], [3.741, 5.015, 13.313], [5.452, 5.758, 6.909], [8.628, 3.764, 10.424], [3.242, 7.932, 6.118], [4.287, 6.706, 6.302], [6.188, 7.144, 10.422], [4.372, 2.923, 6.311], [5.309, 5.519, 8.516], [0.92, 3.326, 11.388], [6.695, 0.367, 13.975], [0.814, 0.565, 16.318], [6.098, 6.514, 15.561], [2.568, 3.397, 21.833], [4.318, 4.811, 22.319], [4.254, 5.833, 18.44], [7.856, 0.444, 18.566], [4.318, 10.058, 22.332], [6.072, 5.923, 22.039], [6.058, 8.384, 19.705], [9.566, 3.393, 21.837], [0.818, 4.808, 22.319], [2.527, 8.348, 19.719], [7.448, 3.259, 15.969], [2.567, 0.671, 22.036], [9.641, 8.362, 19.729], [4.316, 8.684, 23.804], [0.79, 0.54, 18.361], [7.814, 3.436, 23.792], [4.282, 0.454, 18.318], [9.363, 4.417, 18.284], [9.568, 2.142, 23.421], [2.567, 8.645, 21.849], [4.314, 3.439, 23.79], [0.819, 10.057, 22.332], [7.855, 7.308, 19.843], [7.819, 9.773, 20.221], [0.938, 4.52, 20.142], [0.817, 5.671, 18.506], [4.423, 1.965, 19.789], [7.82, 4.809, 22.322], [0.817, 6.243, 23.85], [7.724, 1.907, 19.957], [4.318, 1.0, 23.849], [6.065, 3.399, 21.835], [6.065, 8.646, 21.849], [0.863, 9.76, 20.128], [7.589, 4.632, 20.165], [0.818, 0.999, 23.851], [0.82, 3.437, 23.79], [1.575, 10.392, 13.79], [2.568, 7.39, 23.428], [4.371, 4.531, 20.118], [7.823, 6.243, 23.853], [9.568, 0.666, 22.041], [6.07, 0.671, 22.039], [0.804, 7.211, 20.002], [0.827, 1.964, 19.823], [3.675, 0.558, 12.357], [2.608, 1.667, 18.109], [9.569, 5.921, 22.035], [9.566, 8.642, 21.848], [4.318, 6.244, 23.848], [6.1, 3.152, 19.813], [7.816, 10.056, 22.334], [6.068, 2.147, 23.42], [2.659, 4.373, 18.127], [2.6, 3.047, 19.673], [9.408, 2.272, 14.462], [1.249, 8.097, 15.605], [2.569, 2.147, 23.418], [4.278, 9.788, 20.084], [2.566, 5.923, 22.034], [4.319, 7.274, 19.918], [2.555, 9.64, 18.104], [7.884, 5.87, 18.408], [7.818, 0.998, 23.854], [9.569, 7.389, 23.428], [0.818, 8.684, 23.804], [6.07, 7.392, 23.43], [2.498, 6.869, 18.21], [7.813, 8.683, 23.806], [6.079, 4.315, 18.021], [6.037, 6.938, 18.084], [1.304, 5.333, 14.073], [4.374, 5.813, 16.321], [4.22, 0.128, 16.152], [6.144, 9.801, 18.251], [7.863, 2.011, 13.002], [7.869, 6.059, 16.295], [2.691, 4.142, 15.662], [9.471, 3.258, 16.377], [4.966, 1.429, 14.599], [10.144, 0.332, 14.573], [9.535, 9.768, 18.29], [9.454, 1.737, 17.885], [0.501, 4.818, 16.476], [2.394, 9.727, 15.832], [1.254, 2.083, 12.373], [9.699, 6.952, 18.064], [4.832, 3.001, 16.021], [10.151, 6.828, 15.334], [9.534, 3.035, 19.794]]}, "structure_after_r2SCAN": {"cell_angstrom": [10.5, 10.5, 29.0], "elements": "O Si O O O O Si O O O Si O O O Si O O Si O Si O Si O O O Si O Si Si O Si Si O O O O Si O O O O O Si O O O O O Si Si Si Si O O O O O O O O Si O O Si Si Si O O Si O Si O O Hf O Hf Hf Hf Hf O Hf O Hf Hf O O Hf O Hf O Hf O Hf O O Hf O O O Hf O Hf O O O O O O O O O O Hf O O O O O O O O O O O Hf Hf Hf O Hf O O Hf O O O O Hf O Hf O Hf O O O O O O O O In O La In In In O O O In O O O La In", "tags": "01010000100110100100010101110100001000111101111011010101101111101001001111221122122112121211222211111221222112212122211112221221111212111222212111111111111111111111", "positions_angstrom": [[2.121, 7.28, 5.146], [6.38, 8.646, 9.899], [10.264, 1.556, 7.881], [5.702, 2.956, 13.125], [2.691, 8.242, 7.635], [8.355, 8.876, 6.7], [4.831, 10.38, 6.03], [0.05, 10.174, 5.92], [6.193, 8.347, 14.863], [6.27, 8.581, 8.268], [0.687, 0.964, 6.657], [2.409, 9.272, 10.961], [1.254, 2.642, 9.934], [10.127, 7.461, 5.517], [1.354, 8.069, 11.188], [0.096, 8.623, 7.933], [5.405, 4.219, 6.296], [6.098, 5.582, 9.989], [1.073, 3.748, 7.486], [0.381, 2.865, 8.64], [3.674, 9.359, 5.451], [2.225, 5.535, 12.697], [3.021, 3.514, 5.623], [8.633, 9.456, 15.159], [0.8, 4.905, 5.162], [6.115, 3.062, 16.693], [7.929, 8.495, 12.886], [2.279, 1.142, 13.082], [0.868, 6.426, 5.73], [6.155, 1.74, 17.684], [1.425, 3.586, 5.91], [3.498, 0.993, 8.252], [4.831, 1.484, 5.555], [4.603, 10.494, 7.622], [5.156, 9.516, 10.603], [6.742, 6.724, 6.538], [9.913, 8.779, 6.47], [4.023, 2.496, 7.854], [3.412, 0.832, 9.82], [6.129, 5.519, 13.728], [9.123, 0.222, 12.368], [7.634, 5.027, 10.022], [6.857, 8.356, 6.782], [5.309, 4.812, 11.187], [2.076, 7.096, 12.267], [9.484, 3.6, 9.043], [7.848, 9.207, 10.405], [1.055, 6.288, 7.348], [5.264, 4.513, 12.795], [8.826, 9.256, 11.731], [1.317, 7.613, 8.238], [7.32, 9.3, 14.212], [0.813, 2.128, 5.507], [10.308, 8.503, 11.559], [2.126, 0.716, 7.4], [2.924, 2.036, 14.245], [9.861, 3.904, 11.511], [6.137, 9.443, 5.786], [7.721, 2.58, 10.99], [1.326, 7.254, 9.792], [3.725, 10.205, 10.92], [1.88, 4.594, 11.436], [3.69, 4.945, 13.222], [5.452, 5.758, 6.909], [8.613, 3.763, 10.389], [3.242, 7.932, 6.118], [4.287, 6.706, 6.302], [6.17, 7.139, 10.424], [4.372, 2.923, 6.311], [5.309, 5.519, 8.516], [0.886, 3.338, 11.355], [6.67, 0.306, 13.854], [0.778, 0.495, 16.155], [6.034, 6.475, 15.464], [2.493, 3.342, 21.646], [4.244, 4.757, 22.132], [4.178, 5.79, 18.27], [7.788, 0.393, 18.385], [4.243, 10.004, 22.146], [5.998, 5.869, 21.852], [5.993, 8.338, 19.516], [9.492, 3.339, 21.65], [0.743, 4.754, 22.132], [2.461, 8.299, 19.54], [7.379, 3.186, 15.768], [2.493, 0.617, 21.85], [9.568, 8.312, 19.547], [4.242, 8.63, 23.617], [0.722, 0.489, 18.191], [7.74, 3.381, 23.605], [4.215, 0.405, 18.138], [9.288, 4.362, 18.121], [9.494, 2.088, 23.234], [2.493, 8.591, 21.662], [4.24, 3.385, 23.603], [0.744, 10.002, 22.146], [7.778, 7.26, 19.673], [7.745, 9.724, 20.034], [0.859, 4.463, 19.962], [0.754, 5.629, 18.346], [4.366, 1.914, 19.6], [7.745, 4.754, 22.136], [0.743, 6.189, 23.663], [7.656, 1.856, 19.777], [4.244, 0.946, 23.662], [5.991, 3.344, 21.648], [5.991, 8.592, 21.662], [0.794, 9.704, 19.942], [7.512, 4.583, 19.985], [0.744, 0.944, 23.664], [0.746, 3.383, 23.603], [1.514, 10.334, 13.636], [2.494, 7.336, 23.241], [4.306, 4.479, 19.934], [7.749, 6.188, 23.666], [9.493, 0.611, 21.854], [5.996, 0.617, 21.852], [0.733, 7.158, 19.831], [0.766, 1.91, 19.65], [3.662, 0.551, 12.336], [2.541, 1.623, 17.936], [9.495, 5.867, 21.848], [9.492, 8.588, 21.661], [4.244, 6.19, 23.661], [6.034, 3.1, 19.631], [7.742, 10.002, 22.148], [5.994, 2.092, 23.233], [2.583, 4.333, 17.966], [2.539, 2.991, 19.497], [9.381, 2.228, 14.338], [1.178, 8.04, 15.421], [2.494, 2.093, 23.232], [4.204, 9.739, 19.9], [2.492, 5.869, 21.847], [4.26, 7.227, 19.736], [2.49, 9.588, 17.927], [7.822, 5.822, 18.248], [7.744, 0.943, 23.667], [9.495, 7.335, 23.241], [0.744, 8.63, 23.617], [5.995, 7.338, 23.243], [2.428, 6.828, 18.042], [7.739, 8.629, 23.619], [6.028, 4.263, 17.834], [5.975, 6.889, 17.883], [1.238, 5.295, 13.925], [4.289, 5.766, 16.165], [4.169, 0.052, 15.991], [6.081, 9.751, 18.067], [7.819, 1.972, 12.919], [7.817, 5.988, 16.135], [2.621, 4.1, 15.529], [9.391, 3.239, 16.223], [4.911, 1.359, 14.459], [10.091, 0.276, 14.449], [9.465, 9.718, 18.116], [9.396, 1.685, 17.702], [0.425, 4.792, 16.328], [2.341, 9.647, 15.672], [1.222, 2.111, 12.349], [9.623, 6.899, 17.908], [4.761, 2.94, 15.872], [10.059, 6.78, 15.166], [9.469, 2.971, 19.618]]}, "run_times": ["melt and quench of 2 cells with the learned potential PET-MAD, 64 runs (164 atoms): 2,007 to 5,425 s each on 4 vCPUs (AMD EPYC, Intel Xeon).", "r²SCAN relaxation, 127 runs (164 atoms): 134 to 1,088 s each on 16 vCPUs (AMD EPYC, Intel Xeon).", "HSE06 single point, 4 runs (164 atoms): 428 to 749 s each on 16 vCPUs (AMD EPYC)."]}